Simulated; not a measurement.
{"formula": "Na3Sr2TaS6", "space_group": "C2/m", "property": "effective masses", "method": {"name": "r²SCAN without spin–orbit coupling or phonons, as the bare bands' conductivity masses, averaged over each edge's carriers at 300 K", "program": "The DFT code and BoltzTraP2 26.3.1", "known_error": "In our tests against HSE06 with spin–orbit coupling, r²SCAN's mean masses were 8% off for the electrons of 12 semiconductors and 13% off for the holes of nine, which were mostly too light."}, "notes": ["A carrier's mass is the harmonic mean over directions.", "The distance to the next band is the least at one k-point, among the states within 0.1 eV of the edge.", "Spin–orbit coupling on its heavy atoms can change the masses markedly.", "Coordinates of k are in the reciprocal axes of the conventional cell.", "The remaining notes are on the crystal's structure and ground state.", "The gap in r²SCAN is typically 20 to 30% too narrow, by our tests."], "caution": "Some of these results are doubtful; see the notes after them.", "values": {"electron_mass_mₑ": 1.2, "electron_masses_by_direction_mₑ": {"at 18° from the normal to the bc plane": 1.1, "at 18° from c": 1.2, "along b": 1.2}, "electron_density_of_states_mass_mₑ": 2.0, "effective_density_of_conduction_states_at_300_K_per_cm3": 7e+19, "conduction_bottom_at": "zone-boundary point k = (0.5, 0.5, −0.5)", "distance_to_the_next_conduction_band_eV": 0.16, "hole_mass_mₑ": 1.6, "hole_masses_by_direction_mₑ": {"normal to the ab plane": 0.97, "along a": 2.5, "along b": 2.5}, "hole_density_of_states_mass_mₑ": 4.7, "effective_density_of_valence_states_at_300_K_per_cm3": 2.5e+20, "valence_top_at": "near k = (0.22, 0.19, −0.06)", "distance_to_the_next_valence_band_eV": 0.0}, "structure": {"cell": {"a": 7.056, "b": 12.246, "c": 6.946, "beta": 110.09}, "sites": [["Na", "2a", 0, 0, 0], ["Na", "4g", 0, 0.3381, 0], ["Sr", "4h", 0, 0.1674, 0.5], ["Ta", "2d", 0, 0.5, 0.5], ["S", "4i", 0.2879, 0, 0.719], ["S", "8j", 0.219, 0.3568, 0.7282]], "relaxed_in": "r²SCAN", "starting_structure": "a calculated one from the Alexandria database"}, "ground_state": {"method": "r²SCAN", "program": "dft", "energy_above_hull_meV_per_atom": 47, "magnetic_order": "none"}, "notes_on_the_results": {"notes": ["The valence band comes within 0.02 eV of its top at a point near k = (0, 0.5, 0) too.", "With spin–orbit coupling the valence top is at Γ, so the holes' masses may differ from these."]}, "run_times": {"this_property": ["r²SCAN single point with band energies, 6 runs (12 atoms, 36 k-points): from 6 s (bands at 126 k-points) to 19 s (bands at 320 k-points) on 16 vCPUs (Intel Xeon), summing to 75 s.", "r²SCAN single point with band energies (12 atoms, 36 k-points, bands at 1 k-point): 11 s on 4 vCPUs (Intel Xeon).", "BoltzTraP2, band interpolation and Boltzmann transport (12 atoms, 7 bands, 710 irreducible k-points): 30 s on 4 vCPUs (AMD EPYC).", "Together these used 23 vCPU-minutes."]}}